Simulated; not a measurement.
{"formula": "LaVI5O16", "space_group": "P2_1/c", "property": "relaxed structure and ground state", "method": {"name": "r²SCAN+D4", "program": "dft", "in_general": "The crystal is relaxed with density functional theory in a plane-wave PAW code, using r²SCAN+D4, with spin. That is r²SCAN, a meta-GGA functional, with the D4 correction for dispersion forces. DFT starts from a learned potential's guess (PET-MAD or PET-OMat) where that lies near the starting structure, and from the starting structure too where the guess goes far. A few collinear magnetic orders are tried wherever a moment survives, and the relaxation keeps the starting symmetry unless such an order lowers it. All this is at 0 K, for perfectly ordered crystals, without zero-point energy, spin–orbit coupling or a Hubbard U. D4 adds an attraction between pairs of atoms, whose strength goes by their elements, their numbers of neighbours and their estimated charges, and a term for triples. For many elements the pairs' strength can change abruptly with the number of neighbours, which put steps of up to 40 meV per atom in the energies of their measured crystals as we scaled the cells. Such steps turned up with Be, Na, Mg, K, Ca, Cr, Mn, Fe, Co, Ni, Rb, Sr, Tc, Ru, Pd, In, Sn, Cs, Ba, Eu, Re, Os, Tl and Pb, though seldom with some of them. Smaller ones, of up to about 7 meV per atom, also turned up with some of the other elements, most often Mo and W."}, "caution": "Some of these results are doubtful; see the notes after them.", "values": {"volume_Å3_per_atom": 15.21, "density_g_per_cm3": 5.13, "formation_energy_eV_per_atom": -1.078, "band_gap_eV": 1.5, "least_direct_gap_eV": 1.5, "magnetic_order": "ferromagnetic", "net_spin_moment_μB_per_formula_unit": 1.0, "largest_atomic_spin_moment_μB": 0.7}, "structure": {"cell": {"a": 7.458, "b": 18.019, "c": 12.592, "beta": 124.24}, "sites": [["La", "4e", 0.0159, 0.2343, 0.2606], ["V", "4e", 0.4968, 0.5012, 0.7686], ["I", "4e", 0.0206, 0.5044, 0.241], ["I", "4e", 0.1242, 0.6301, 0.5499], ["I", "4e", 0.3218, 0.3245, 0.1019], ["I", "4e", 0.3407, 0.6628, 0.0662], ["I", "4e", 0.4657, 0.123, 0.0653], ["O", "4e", 0.0025, 0.0939, 0.2035], ["O", "4e", 0.0517, 0.1768, 0.4539], ["O", "4e", 0.0978, 0.0528, 0.8777], ["O", "4e", 0.1685, 0.6585, 0.8933], ["O", "4e", 0.208, 0.6981, 0.4783], ["O", "4e", 0.2159, 0.6822, 0.6939], ["O", "4e", 0.2572, 0.1948, 0.9786], ["O", "4e", 0.275, 0.223, 0.7105], ["O", "4e", 0.2875, 0.0785, 0.6329], ["O", "4e", 0.3096, 0.5223, 0.2988], ["O", "4e", 0.3133, 0.5628, 0.0845], ["O", "4e", 0.315, 0.5164, 0.8003], ["O", "4e", 0.3517, 0.0879, 0.1526], ["O", "4e", 0.344, 0.6853, 0.3088], ["O", "4e", 0.3586, 0.5694, 0.6116], ["O", "4e", 0.397, 0.1654, 0.4122]], "relaxed_in": "r²SCAN+D4", "starting_structure": "a measured one from the Crystallography Open Database", "before_relaxation": {"space_group": "P2_1/c", "cell": {"a": 7.562, "b": 18.102, "c": 12.624, "beta": 124.26}, "sites": [["La", "4e", 0.0119, 0.2338, 0.2602], ["V", "4e", 0.4961, 0.5013, 0.7682], ["I", "4e", 0.0297, 0.5051, 0.2408], ["I", "4e", 0.1288, 0.6293, 0.5518], ["I", "4e", 0.3129, 0.3264, 0.1024], ["I", "4e", 0.3457, 0.6629, 0.0658], ["I", "4e", 0.4579, 0.1247, 0.0631], ["O", "4e", 0.0091, 0.0928, 0.2105], ["O", "4e", 0.0487, 0.1763, 0.4525], ["O", "4e", 0.0943, 0.0515, 0.8741], ["O", "4e", 0.1725, 0.6612, 0.8931], ["O", "4e", 0.2021, 0.6964, 0.4763], ["O", "4e", 0.2177, 0.6822, 0.6935], ["O", "4e", 0.25, 0.1943, 0.9741], ["O", "4e", 0.267, 0.2214, 0.7094], ["O", "4e", 0.2819, 0.0786, 0.6346], ["O", "4e", 0.3116, 0.5223, 0.3], ["O", "4e", 0.318, 0.5646, 0.0859], ["O", "4e", 0.3306, 0.5186, 0.8061], ["O", "4e", 0.3479, 0.0881, 0.1507], ["O", "4e", 0.3518, 0.6863, 0.3128], ["O", "4e", 0.359, 0.57, 0.6107], ["O", "4e", 0.3959, 0.1667, 0.412]]}}, "measured": ["The calculation began from the structure of COD 7026263 (Sun et al., Dalton Transactions, 2010, doi:10.1039/c0dt00305k)."], "notes_on_the_results": {"notes": ["Relaxed LaVI₅O₁₆: space group P2_1/c, 92 atoms in the primitive cell, 15.21 Å³ per atom, 5.13 g/cm³", "Neighbours: La has 9 O at 2.47 to 2.68 Å. V has 6 O (1 at 1.64 and 5 at 1.95 to 2.09 Å) [VO₆ octahedron, uneven bonds, angles 76 to 103°]. I1 has 4 O (2 at 1.80, 1 at 1.87 and 1 at 2.28 Å) [IO₃ trigonal pyramid]. I2, I3 and I4 have 3 O at 1.80 to 1.84 Å [IO₃ trigonal pyramid]. I5 has 4 O (1 at 1.80, 2 at 1.84 and 1 at 2.41 Å) [IO₃ trigonal pyramid]. O1, O2, O4, O5, O6, O7, O8, O14 and O16 have 1 I at 1.80 to 1.84 Å and 1 La at 2.47 to 2.68 Å. O3 has 1 I at 1.80 Å. O9, O11, O13 and O15 have 1 I at 1.82 to 1.84 Å and 1 V at 1.95 to 2.05 Å (I–O–V 118 to 130°). O10 has 2 I at 1.87 and 2.41 Å and 1 V at 2.09 Å. O12 has 1 V at 1.64 Å and 1 I at 2.28 Å (V–O–I 150°).", "DFT ends in this structure both from the starting structure and from a learned potential's guess.", "Formation energy: −1.078 eV per atom, from double hcp La (space group P6_3/mmc), bcc V (space group Im-3m), solid I₂ (space group Cmce) and O₂ molecules.", "Magnetism: undecided, since a doubled cell would be over our limit of 160 atoms, and so no order that alternates from cell to cell was tried. The results here are for the lowest order that was found without doubling the cell, which is ferromagnetic, with a net moment of 1.00 μB per formula unit (μ₀M = 0.033 T). There too, the lowest states are too close to rank with confidence. The moments within atomic spheres, whose radii are about 0.4 of each atom's shortest bond and so grow with it, are V 0.70, O12 −0.09 μB.", "This is the lowest state found from six collinear starts. On the structure relaxed from parallel spins, rougher runs with fewer k-points give the states these energies in meV per V, by the share of V–V pairs that are opposed: parallel, 0; none at 5.80 Å and all at 9.02 Å, 0.0; half at 5.80 Å and half at 9.02 Å, +0.1; all at 5.80 Å and all at 9.02 Å, +0.2. With the full k-points, and relaxed only where that promised a gain, the best other state lies within 0.1 meV per V of it. The list leaves out further states, from +0.2 up.", "Band gap (r²SCAN+D4): 1.50 eV, direct, at a point near k = (0.39, 0.08, −0.68). Both edges belong to the majority spin. The valence bands are as high at the zone-boundary point k = (0.5, 0, −0.5), to within 0.01 eV. Here k is in the reciprocal axes of the conventional cell."]}, "run_times": {"this_calculation": ["The learned potential PET-OMat, first guess at the structure, which DFT may not use (92 atoms): 17 s on 4 vCPUs (Intel Xeon).", "r²SCAN+D4 single point, 11 runs (92 atoms): from 27 s (6 k-points, light settings) to 5.6 min (24 k-points, spin-polarised) on 16 vCPUs (Intel Xeon), summing to 18 min.", "r²SCAN+D4 relaxation, 2 runs (92 atoms, 6 k-points, spin-polarised): 2.6 min (9 steps) and 3.0 min (11 steps) on 16 vCPUs (Intel Xeon).", "r²SCAN+D4 single point with band energies, 3 runs (92 atoms, 24 k-points, spin-polarised): from 3.0 min (bands at 20 k-points) to 6.3 min (bands at 30 k-points) on 16 vCPUs (Intel Xeon), summing to 13 min.", "Together these used 9.7 vCPU-hours."]}}